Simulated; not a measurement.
{"formula": "Sr6In5Ga", "space_group": "Cmmm", "property": "electric field gradients and quadrupole couplings", "method": {"name": "r²SCAN", "program": "dft", "known_error": "In our tests on 74 crystals, 83 quadrupole couplings of various elements lay typically 10% from the measured ones, and within 25% four times in five, though small ones can be far off."}, "notes": ["Spin–orbit coupling is left out, which can move the gradients at and beside In. In our tests it moved some heavy elements' by next to nothing, and Bi's in Bi₂Se₃ by over half."], "caution": "Some of these results are doubtful; see the notes after them.", "values": {"sites": null}, "structure": {"cell": {"a": 5.694, "b": 17.088, "c": 8.061}, "sites": [["Sr", "4k", 0, 0, 0.2575], ["Sr", "8n", 0, 0.3366, 0.2532], ["In", "2b", 0.5, 0, 0], ["In", "4i", 0, 0.168, 0], ["In", "4j", 0, 0.1702, 0.5], ["Ga", "2c", 0.5, 0, 0.5]], "relaxed_in": "r²SCAN", "starting_structure": "a calculated one from the Alexandria database"}, "ground_state": {"method": "r²SCAN", "program": "dft", "energy_above_hull_meV_per_atom": 43, "magnetic_order": "none"}, "notes_on_the_results": {"notes": ["The gradients are for atoms at rest. Vzz is the tensor's principal value of largest size, in 10²¹ V/m², and η its asymmetry. C_Q is the size of eQVzz/h, for ⁶⁹Ga, which has spin 3/2 and Q = +171 mb (Stone, IAEA, INDC(NDS)-0833, 2021). A site's number counts its element's sites in the structure's order. None is given as a value, since a gradient at Ga didn't settle.", "The gradient at Ga didn't settle, since its Vzz of about +0.55 changes by 0.25 on a coarser mesh of k-points.", "Vzz at other sites: Sr1 +0.19, Sr2 −0.35, In1 −1.27, In2 +0.43, In3 +0.32. Vzz at Sr1, In2 and In3 is unsure, since it changes much with the k-points.", "At another element's site that isn't called unsure, a coarser mesh of k-points may change the gradient by up to a quarter, or by 0.04 × 10²¹ V/m² where it is small."]}, "run_times": {"this_property": ["r²SCAN single point with electric field gradients, 2 runs (12 atoms): 11 s (216 k-points) and 16 s (480 k-points) on 16 vCPUs (AMD EPYC)."]}}